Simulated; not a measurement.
{"formula": "Hf3IrC", "space_group": "Cmcm", "property": "electric field gradients and quadrupole couplings", "method": {"name": "r²SCAN", "program": "dft", "known_error": "These runs use's own PAW data, which differ from the ground state's."}, "notes": ["The gradients are for atoms at rest. Vzz is the tensor's principal value of largest size. A coupling is the size of eQVzz/h, for the isotope's tabulated quadrupole moment Q (Stone, IAEA, INDC(NDS)-0833, 2021). A site's number counts its element's sites in the structure's order.", "Spin–orbit coupling is left out, which can move the gradients at and beside Hf and Ir. In our tests it moved some heavy elements' by next to nothing, and Bi's in Bi₂Se₃ by over half."], "caution": "Some of these results are doubtful; see the notes after them.", "values": {"sites": {"Hf1": {"Vzz_1e21_V_per_m2": -23.1, "asymmetry": 0.94, "isotope": "177Hf", "quadrupole_coupling_size_MHz": 1882, "highest_NQR_line_MHz": 365}, "Hf2": {"Vzz_1e21_V_per_m2": 21.0, "asymmetry": 0.22, "isotope": "177Hf", "quadrupole_coupling_size_MHz": 1710, "highest_NQR_line_MHz": 365}, "Ir": {"Vzz_1e21_V_per_m2": 32.5, "asymmetry": 0.66, "Vzz_axis": "along a", "isotope": "191Ir", "quadrupole_coupling_size_MHz": 641, "highest_NQR_line_MHz": 343}, "C": {"Vzz_1e21_V_per_m2": -0.26, "asymmetry": 1.0}}}, "structure": {"cell": {"a": 3.282, "b": 11.584, "c": 8.823}, "sites": [["Hf", "4c", 0, 0.0579, 0.25], ["Hf", "8f", 0, 0.3698, 0.0591], ["Ir", "4c", 0, 0.7447, 0.25], ["C", "4a", 0, 0, 0]], "relaxed_in": "r²SCAN", "starting_structure": "a calculated one from the Open Quantum Materials Database"}, "ground_state": {"method": "r²SCAN", "program": "dft", "energy_above_hull_meV_per_atom": 37, "magnetic_order": "none"}, "notes_on_the_results": {"notes": ["By Löwdin's projections in the DFT code, Ir's d orbitals hold 7.94 electrons, and dxy + dx²−y² − (dxz + dyz)/2 − dz² is +0.01, with z along the axis of Vzz. These counts move charge from anions to cations, so they compare only between sites with like neighbours, and to about 0.03 electron. A positive imbalance makes Vzz more positive, but uneven p orbitals, which aren't counted, often outweigh it.", "The gradient at Ir is less sure than the known error says.", "At Hf1, Hf2 and C, a coarser mesh of k-points may change the gradient by up to a quarter, or by 0.04 × 10²¹ V/m² where it is small.", "Where the asymmetry is near 1, Vzz's sign and axis say little."]}, "run_times": {"this_property": ["r²SCAN single point with electric field gradients (10 atoms, 2,430 k-points): 54 s on 16 vCPUs (Intel Xeon).", "r²SCAN single point with electric field gradients on a coarser k-mesh as a check (10 atoms, 1,176 k-points): 98 s on 4 vCPUs (Intel Xeon).", "r²SCAN single point (10 atoms, 600 k-points): 79 s on 4 vCPUs (Intel Xeon).", "Together these used 26 vCPU-minutes."]}}